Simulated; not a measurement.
{"formula": "NaBa2IO6", "space_group": "Fm-3m", "property": "Seebeck coefficient against doping and temperature", "of": {"carriers": "holes"}, "method": {"name": "Boltzmann equation at a constant relaxation time, on r²SCAN's bands with spin–orbit coupling", "program": "The DFT code and BoltzTraP2 26.3.1", "known_error": "In our only tests with gaps over 1 eV in r²SCAN, on three oxides and TiCoSb, whose gaps reach 2.2 eV, it fell short of all 14 measured coefficients, typically by a third."}, "notes": ["BoltzTraP2 interpolated the bands from 45 k-points that symmetry leaves distinct, and misses further points near the edges by about 1 meV.", "Each mass is that of one parabolic band with as many holes and the same conductivity or Seebeck coefficient.", "While one sign of carrier conducts, the coefficient depends on how the relaxation time changes with energy, and not on its length. The second set of values has scattering in proportion to the density of states, which in doped crystals missed measurements by more, nearly always falling short, and sometimes had the wrong sign.", "Doping only moves the Fermi level in the static crystal's bands, which is crude at 10²¹ per cm³. Phonon drag and polarons are left out, and whether the crystal can be so doped or so heated isn't calculated.", "The remaining notes are on the crystal's structure and ground state.", "The gap in r²SCAN is typically 20 to 30% too narrow, by our tests."], "caution": "Some of these results are doubtful; see the notes after them.", "structure": {"cell": {"a": 8.344}, "sites": [["Na", "4a", 0, 0, 0], ["Ba", "8c", 0.25, 0.25, 0.25], ["I", "4b", 0.5, 0.5, 0.5], ["O", "24e", 0.2744, 0, 0]], "relaxed_in": "r²SCAN", "starting_structure": "a calculated one from the Materials Project"}, "values": {"net_doping_per_cm3": [1e+18, 1e+19, 1e+20, 1e+21], "seebeck_coefficient_microvolt_per_K": {"300 K": [769, 570, 373, 182], "600 K": [832, 633, 435, 237], "900 K": [863, 664, 466, 267]}, "seebeck_coefficient_with_scattering_by_density_of_states_microvolt_per_K": {"300 K": [710, 512, 318, 149], "600 K": [800, 602, 404, 210], "900 K": [840, 642, 444, 247]}, "conductivity_over_relaxation_time_1e18_per_ohm_m_s": {"300 K": [0.0098, 0.098, 0.97, 9.5], "600 K": [0.0084, 0.084, 0.84, 8.1], "900 K": [0.007, 0.07, 0.69, 6.7]}, "fermi_level_below_the_valence_band_top_eV": {"300 K": [-0.16, -0.1, -0.04, 0.03], "600 K": [-0.38, -0.26, -0.14, -0.02], "900 K": [-0.62, -0.45, -0.27, -0.08]}, "conductivity_mass_in_electron_masses": {"300 K": [2.9, 2.9, 2.9, 3.0], "600 K": [3.4, 3.4, 3.4, 3.5], "900 K": [4.0, 4.0, 4.1, 4.2]}, "seebeck_mass_in_electron_masses": {"300 K": [8.4, 8.4, 8.4, 8.2], "600 K": [6.9, 6.9, 6.8, 6.6], "900 K": [5.8, 5.8, 5.8, 5.6]}, "highest_power_factor_over_relaxation_time_1e10_W_per_m_K2_s": {"300 K": 32, "600 K": 46, "900 K": 48}, "doping_at_that_power_factor_per_cm3": {"300 K": 1e+21, "600 K": 1e+21, "900 K": 1e+21}, "seebeck_coefficient_at_that_power_factor_microvolt_per_K": {"300 K": 182, "600 K": 237, "900 K": 267}, "gap_of_these_bands_eV": 3.26}, "ground_state": {"method": "r²SCAN", "program": "dft", "energy_above_hull_meV_per_atom": 0, "magnetic_order": "none"}, "notes_on_the_results": {"notes": ["The bands have a gap of 3.26 eV, against a gap of 3.26 eV without spin–orbit coupling.", "Within 0.3 eV of their top, the valence bands have maxima at Γ (one valley, shared by 2 bands) and at Γ (one valley, 0.02 eV lower).", "The highest power factor is sought among the dopings of 10¹⁷ to 10²¹ per cm³ that give the coefficient the carriers' own sign, and leave the Fermi level within 0.5 eV of the gap. At 300, 600 and 900 K it is still rising at one of those limits."]}, "run_times": {"this_property": ["r²SCAN+SOC single point with band energies, 2 runs (10 atoms, 4×4×4 k-mesh): 10 s (bands at 7 k-points) and 13 s (bands at 20 k-points) on 4 vCPUs (AMD EPYC).", "r²SCAN+SOC single point with band energies (10 atoms, 4×4×4 k-mesh, bands at 46 k-points): 11 s on 16 vCPUs (AMD EPYC).", "BoltzTraP2, band interpolation and Boltzmann transport (10 atoms, 8 bands, 45 irreducible k-points): 5 s on 4 vCPUs (Intel Xeon).", "BoltzTraP2, band interpolation and search for valleys (10 atoms, 8 bands, 45 irreducible k-points): 2 s on 4 vCPUs (Intel Xeon).", "Together these used 4.9 vCPU-minutes."]}}